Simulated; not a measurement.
{"formula": "K2AgAuO4", "space_group": "Amm2", "property": "electric field gradients and quadrupole couplings", "method": {"name": "r²SCAN", "program": "dft", "known_error": "These runs use's own PAW data, which differ from the ground state's."}, "notes": ["The gradients are for atoms at rest. Vzz is the tensor's principal value of largest size. A coupling is the size of eQVzz/h, for the isotope's tabulated quadrupole moment Q (Stone, IAEA, INDC(NDS)-0833, 2021). A site's number counts its element's sites in the structure's order.", "Spin–orbit coupling is left out, which can move the gradients at and beside Au. In our tests it moved some heavy elements' by next to nothing, and Bi's in Bi₂Se₃ by over half.", "The remaining notes are on the crystal's structure and ground state.", "r²SCAN puts Cu's and Ag's filled d levels too high, so such a compound's gap is typically 0.8 to 1.5 eV too narrow, and can close."], "caution": "Some of these results are doubtful; see the notes after them.", "structure": {"cell": {"a": 5.957, "b": 4.199, "c": 12.068}, "sites": [["K", "2a", 0, 0, 0], ["K", "2b", 0.5, 0, 0.4152], ["Ag", "2a", 0, 0, 0.7109], ["Au", "2b", 0.5, 0, 0.7051], ["O", "4c", 0.2428, 0, 0.597], ["O", "4c", 0.2544, 0, 0.8192]], "relaxed_in": "r²SCAN", "starting_structure": "a calculated one from the Open Quantum Materials Database"}, "values": {"sites": {"K1": {"Vzz_1e21_V_per_m2": 0.41, "asymmetry": 0.77, "isotope": "39K", "quadrupole_coupling_size_MHz": 0.592, "highest_NQR_line_MHz": 0.324}, "K2": {"Vzz_1e21_V_per_m2": -0.48, "asymmetry": 1.0, "isotope": "39K", "quadrupole_coupling_size_MHz": 0.704, "highest_NQR_line_MHz": 0.406}, "Ag": {"Vzz_1e21_V_per_m2": 3.94, "asymmetry": 0.01}, "Au": {"Vzz_1e21_V_per_m2": -11.9, "asymmetry": 0.79, "Vzz_axis": "along a", "isotope": "197Au", "quadrupole_coupling_size_MHz": 157, "highest_NQR_line_MHz": 86.4}, "O1": {"Vzz_1e21_V_per_m2": -13.9, "asymmetry": 0.23, "isotope": "17O", "quadrupole_coupling_size_MHz": 8.62, "highest_NQR_line_MHz": 2.56}, "O2": {"Vzz_1e21_V_per_m2": -13.8, "asymmetry": 0.25, "isotope": "17O", "quadrupole_coupling_size_MHz": 8.54, "highest_NQR_line_MHz": 2.53}}}, "ground_state": {"method": "r²SCAN", "program": "dft", "energy_above_hull_meV_per_atom": 12, "magnetic_order": "none"}, "notes_on_the_results": {"notes": ["By Löwdin's projections in the DFT code, Au's d orbitals hold 9.00 electrons, and dxy + dx²−y² − (dxz + dyz)/2 − dz² is +0.39, with z along the axis of Vzz. These counts move charge from anions to cations, so they compare only between sites with like neighbours, and to about 0.03 electron. A positive imbalance makes Vzz more positive, but uneven p orbitals, which aren't counted, often outweigh it.", "The gradient at Au is less sure than the known error says. Those of linear gold(I) were 11 to 38% too small, and those of square-planar gold(III) up to 1.9 mm/s off, most of all where the measured one is near zero.", "Where the asymmetry is near 1, Vzz's sign and axis say little."]}, "run_times": {"this_property": ["r²SCAN single point with electric field gradients (8 atoms, 270 k-points): 14 s on 4 vCPUs (Intel Xeon).", "r²SCAN single point (8 atoms, 270 k-points): 12 s on 4 vCPUs (AMD EPYC).", "Together these used 1.7 vCPU-minutes."]}}